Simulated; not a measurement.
{"formula": "NaP", "space_group": "P2_12_12_1", "property": "point defect", "of": {"defect": "interstitial H"}, "method": {"name": "r²SCAN supercell at one k-point, searched from several starting structures in PBEsol, corrected for its size, and set against HSE06's band edges", "program": "VASP 6.6.1, with our DFT code for the band edges and the permittivity, and pydefect 0.10.1 for the correction"}, "notes": ["Charges from +1 to −1 were calculated, in a supercell of 64 atoms whose images lie 11.7 Å apart. There, at one mean-value k-point, away from Γ, VASP relaxed 13 defect structures with PBEsol, and then, with r²SCAN, the best at each charge that the defect held. A relaxation stops, often at its first step in the second functional, once it is predicted to gain under 4 meV more in the first or 8 meV in the second, and that gain is counted. One that runs out of steps may have up to 50 meV left. The size correction (after Kumagai and Oba) uses a static permittivity of 10.4 to 14.3 by axis.", "H₂ is taken as no richer than at 1000 K and 1 bar, and all else is at 0 K.", "Only its likeliest places were calculated, so a lower one may have been missed. Only the nearest neighbours are listed, so longer bonds may be left out.", "The remaining notes are on the crystal's structure and ground state.", "The gap in r²SCAN is typically 20 to 30% too narrow, by our tests."], "caution": "Some of these results are doubtful; see the notes after them.", "values": {"host_band_gap_eV": 1.55, "stable_charges": [1, -1], "transition_levels": [{"charges": "+1/-1", "above_valence_band_eV": 1.02, "below_conduction_band_eV": 0.53}], "formation_energy_with_fermi_level_at_valence_band_top_eV": {"+1": 0.58, "-1": 2.61}, "formation_energy_with_fermi_level_in_mid_gap_eV": 1.35, "growth_for_these_energies": {"favours_the_defect": "most", "chemical_potentials_from_elements_at_0_K_eV": {"H": -0.71}, "in_equilibrium_with": ["H₂ gas at 1000 K and 1 bar"]}}, "structure": {"cell": {"a": 5.605, "b": 6.02, "c": 10.084}, "sites": [["Na", "4a", 0.1149, 0.1125, 0.4185], ["Na", "4a", 0.1557, 0.3349, 0.7843], ["P", "4a", 0.1121, 0.5566, 0.5338], ["P", "4a", 0.1543, 0.1798, 0.1166]], "relaxed_in": "r²SCAN", "starting_structure": "a measured one from the Crystallography Open Database"}, "ground_state": {"method": "r²SCAN", "program": "our DFT code", "energy_above_hull_meV_per_atom": 0, "magnetic_order": "none"}, "notes_on_the_results": {"notes": ["Aligned by the mean electrostatic potential, HSE06's valence-band top lies 0.28 eV below r²SCAN's, and its conduction-band bottom 0.07 eV above r²SCAN's, whose gap is 1.20 eV with the supercell's settings. Unless it is said below, a deep level stays put while those edges move, so its depth changes by that edge's shift.", "The level (+1/−1) takes more than one electron at once (negative U), and there the charge 0 lies 0.15 eV higher with its electron self-trapped (and its self-interaction taken out).", "At a charge of +1, it has 1 P at 1.46 Å. At a charge of −1, it has 1 P at 1.49 Å.", "The following capture's numbers are only for information, and aren't settled, since one of its two states is never stable. At a charge of 0 the defect can capture a hole from the valence-band top, which frees 1.16 eV. The atoms then move, by 4.2 amu^½ Å in mass-weighted distance, and give 0.79 eV to phonons, so the emission peaks at 0.38 eV. Of that relaxation, 0.09 eV is the correction for the cell's size, mostly for the ions' polarisation beyond it. The motion and its forces are only those within the cell. By the forces that set off that motion, the phonons' mean energy is 19 meV, and so the Huang–Rhys factor is 42. That makes the band 0.29 eV wide at half its height in the cold, and 0.48 eV at 300 K. The two states' parabolas cross 0.05 eV up, which is the classical barrier to capture without light. Any error in HSE06's gap passes into these energies. This capture is at the level (+1/0), 1.16 eV above the valence-band top and 0.39 eV below the conduction-band bottom. That isn't among the levels above, since the state at a charge of 0 misses being stable by 0.15 eV where it comes nearest. In that state the electron traps itself. It is shared by two P that were already bonded, and hold 33% and 24% of its orbital. Their bond lengthens from 2.24 to 2.89 Å. The first P's 6 bonds to Na, of 2.88 to 3.07 Å, change by between −0.21 and +0.01 Å.", "H is bonded at −1 as it is at +1, so it isn't a hydride there, and the two electrons are on the host.", "With the Fermi level at the valence-band top, the formation energy is 1.74 eV at a charge of 0. By these runs that charge is never stable.", "Another form of this crystal is 4 meV per atom lower, so this one may be unstable to a distortion that this supercell can't hold."], "on_the_method": {"known_error": "This sort of defect wasn't checked systematically, but donors' levels deeper than 0.1 eV were 0.4 eV from measured ones on average, and anion vacancies' 0.6 eV; formation energies were 0.5 eV off for Schottky and Frenkel pairs, nearly all in halides, and a like calculation of neutral oxygen vacancies was 0.8 eV off."}}, "run_times": {"this_property": ["Our DFT code, r²SCAN single point (16 atoms, 36 k-points): 12 s on 4 vCPUs (AMD EPYC).", "Our DFT code, HSE06 single point (16 atoms, 75 k-points): 2.2 min on 16 vCPUs (AMD EPYC).", "Our DFT code, r²SCAN single point with band energies (16 atoms, 75 k-points, bands at 4 k-points): 16 s on 4 vCPUs (AMD EPYC).", "Our DFT code, r²SCAN DFPT Γ-point phonons, permittivity and Born charges with their ground state (16 atoms, 64 k-points, further k-points of its own for the field's response): 80 s on 16 vCPUs (AMD EPYC).", "pydefect, finite-size charge corrections, 26 runs: 2 to 6 s each on 4 vCPUs (AMD EPYC), summing to 82 s.", "Its runs, timed or not, include those on the perfect crystal, and any on an element, but not those behind its hull of competing phases."]}}